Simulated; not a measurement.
{"property": "adsorption energy", "adsorbate": "BCl3", "adsorbate_name": "boron trichloride", "adsorbate_formula": "BCl3", "surface": "bare monoclinic WO₃(001)", "series": ["Adsorption of BCl3 on bare oxides, changing the oxide"], "definition": "The energy of the slab with one adsorbate, less those of the relaxed clean slab and the free adsorbate, so that a negative one means binding. It has no zero-point, thermal or spin–orbit term.", "method": "Plane-wave PAW DFT, with a dipole correction and Gaussian smearing of 0.01 eV, extrapolated to none. r²SCAN+rVV10 relaxed the slabs at a cutoff of 570 eV with a shifted 2×2 mesh. rev-vdW-DF2, RPBE-D3, HSE06-D3 and ωB97M-V are self-consistent single points on those structures, at 510 eV (570 for ωB97M-V). D3 is the dftd3 library's, with zero damping for RPBE and Becke–Johnson damping for HSE06. The free adsorbate is in a box, at Γ. The DFT code's cutoffs are the middle of a smooth edge, and its single points have its search for lower electronic states. The slab's runs have no spin, and that with the adsorbate was tested for a magnetic state.", "slab": "The slab was cut from the bulk crystal, with 4 layers of octahedra, of which the lowest 2 are held. Half of the outer W keep their upright O. Its back is bare and relaxed. Its cell has 96 O and 32 W, and one adsorbate on one side, which is 0.92 per nm².", "search": "The learned potential PET-MAD with D3 and another learned potential proposed poses from 208 starts and 48 further moves. DFT took a few steps in 10 trials, and went on to relax 5. The search was for the whole molecule, and didn't look for its reactions, whose products may lie much lower. Starts were put in contact, so a barrier may lie between the gas and a structure here.", "known_errors": "Against 25 measured energies of small molecules on bare MgO, TiO₂ and ZnO, r²SCAN+rVV10 passed our check. It missed them by 0.12 eV on average (20% of their mean), always binding too strongly, and changes between like cases by 0.08 eV (23%). The other methods' errors in the energies were 9% in rev-vdW-DF2, 17% in RPBE-D3, 24% in HSE06-D3 and 19% in ωB97M-V. None of those adsorbates had B or Cl, so this case counts as unchecked. In 76 adsorptions of molecules on silicon and, less often, its oxide and nitride, mostly weak ones, the mean differences from our values corrected to CCSD(T) were 8% (0.05 eV) for r²SCAN+rVV10, 10% for rev-vdW-DF2, 12% for ωB97M-V, 15% for RPBE-D3 and 17% for HSE06-D3. In 70 random cases, two searches that were at least as thorough as this one differed by over 0.05 eV in five (by up to 1.2 eV, or about 50%), and in a sixth only one of them found a minimum with the molecule whole. So a lower structure is missed in a few per cent or more. In 25 cases, 1.3 to 2 times the area moved the energy by 0.02 eV on average (1%), and 0.19 at most. In 27 cases on nine crystalline faces, a slab half as thick again moved it by 0.01 eV on average (1%) and 0.08 at most, but on rutile TiO₂(110) the thickness moved it by up to 0.3 eV (12%).", "notes": ["The crystal's relaxed lattice is up to 2.5% from the measured one (Acta Cryst. B 25, 1420), and the slab's W planes lie 3 to 4% further apart than in that relaxed crystal."], "adsorption_energy_eV": {"r²SCAN+rVV10": -1.07, "rev-vdW-DF2": -0.84, "RPBE-D3": -0.4, "HSE06-D3": -0.9, "ωB97M-V": -0.96}, "agreement": "The 5 functionals agree on the sign. They span 0.67 eV, or 63% of r²SCAN+rVV10's value.", "log10_of_the_desorption_rate_per_s": {"about": "Only an estimate, which takes the binding energy for the barrier. Its prefactor of 1e16 per second is assumed, and could be off by two or three powers of ten. Each 0.1 eV of error in the energy is about another, and r²SCAN+rVV10 mostly binds too strongly, so the true rate is probably higher, and may lie outside the range. A reaction may come first.", "150 °C": {"r²SCAN+rVV10": 3, "range_over_the_functionals": [3, 11]}, "300 °C": {"r²SCAN+rVV10": 7, "range_over_the_functionals": [7, 12]}}, "in_r²SCAN+rVV10": {"geometry": {"about": "A bond here is a distance within 0.4 Å of the sum of two covalent radii, or 0.3 Å with H.", "binding": "Its B is bonded to 1 O of the surface; 1 of its Cl is bonded to 1 W of the surface.", "bonds_to_the_surface": {"adsorbate B (which had bonds to 3 Cl) to surface O (which had bonds to 1 W)": {"ang": [1.45], "bond_index_ICOBI": [0.81]}, "adsorbate Cl (which had bonds to 1 B) to surface W (which had bonds to 5 O)": {"ang": [2.73], "bond_index_ICOBI": [0.28]}}, "height_of_its_lowest_Cl_over_the_outermost_O_ang": 0.35, "its_most_changed_bonds_free_and_adsorbed_ang": {"B–Cl": [[1.739, 1.989], [1.739, 1.837], [1.739, 1.788]]}, "angles_free_and_adsorbed_deg": {"at its bonded B": [[120.0, 120.0, 120.0], [106.7, 111.1, 114.4]]}, "largest_move_in_the_slab_but_for_H_ang": {"W": 0.3}, "shortest_distance_to_its_periodic_images_ang": 7.33}, "parts_of_the_energy_eV": {"straining_the_slab": 0.78, "straining_the_adsorbate": 1.65, "joining_the_two_in_those_shapes": -3.5}, "rVV10's_term_within_the_whole_eV": -0.42, "bader_charges_e": {"net_on_the_adsorbate's_atoms": 0.15, "at_its_closest_bonds_before_and_after": {"adsorbate B (which had bonds to 3 Cl)": [2.12, 2.16], "surface O (which had bonds to 1 W)": [-0.79, -1.21], "adsorbate Cl (which had bonds to 1 B)": [-0.71, -0.62], "surface W (which had bonds to 5 O)": [3.13, 3.13]}}, "dipole_of_the_free_adsorbate_debye": 0.0, "shift_of_the_vacuum_level_on_adsorption_eV": 0.77, "vibrations": {"about": "Harmonic and unscaled. The slab is fixed but for atoms bonded to the adsorbate (unless 6.5 or more times as heavy as their partner), so some modes are partly the slab's. The zero-point change is with all of it fixed. The adsorbed list has only modes with over 12% of their kinetic energy on the adsorbate. Modes against the surface are rough, and those under 100 cm⁻¹ aren't listed.", "free_per_cm": [956, 953, 471, 455, 254, 254], "adsorbed_per_cm": [1014, 817, 728, 558, 414, 371, 334, 245, 241, 222, 176, 153, 128], "change_of_zero_point_energy_on_adsorption_eV": 0.02}, "other_relaxed_structures": [{"binding": "Its B is bonded to 1 O of the surface; 1 of its Cl is bonded to 1 W of the surface.", "closest_bonds": ["adsorbate B (which had bonds to 3 Cl) to surface O (which had bonds to 1 W), 1.46 Å", "adsorbate Cl (which had bonds to 1 B) to surface W (which had bonds to 5 O), 2.68 Å"], "energy_from_the_same_zero_eV": -1.03}, {"binding": "Its Cl is near enough to the surface's W for a long or partial bond.", "closest_bonds": ["adsorbate Cl (which had bonds to 1 B) to surface W (which had bonds to 5 O), 3.07 Å"], "energy_from_the_same_zero_eV": -0.55}], "structure": {"about": "In Å, from the slab's nearest atom, with z along the outward normal.", "cell_ang": [[10.416, 0.0, 0.0], [-0.042, 10.416, 0.0], [0.0, 0.0, 37.0]], "adsorbate": ["B -0.98 -0.19 1.05", "Cl -1.99 -1.81 0.50", "Cl -0.22 -0.57 2.62", "Cl -2.07 1.29 1.06"], "nearest_atoms_of_the_slab": ["O 0.00 0.00 0.00", "W -2.16 -2.40 -2.16", "O -3.38 -0.98 -2.08", "O -0.69 -1.30 -2.23", "O -1.03 -3.87 -1.63", "O -3.61 -3.54 -1.53", "O -3.66 1.62 -1.61", "W 0.51 0.15 -1.70", "O -4.80 -0.17 0.17", "O -1.07 1.28 -2.12", "W -2.24 2.69 -2.19"]}}, "orbital_levels_from_the_vacuum_eV": {"about": "A thin slab's edges differ from a thick crystal's, and may be those of either face. An empty level within 1.2 eV of the vacuum is left out.", "r²SCAN+rVV10": {"clean_slab_over_the_whole_zone": {"highest_filled": -8.24, "lowest_empty": -6.9}, "free_adsorbate": {"highest_filled": -8.0, "lowest_empty": -2.4}, "clean_slab_on_the_mesh": {"highest_filled": -8.37, "lowest_empty": -6.31}, "with_the_adsorbate_on_the_mesh": {"highest_filled": -8.09, "lowest_empty": -7.09, "shares_of_those_on_the_adsorbate": [0.96, 0.0]}}, "HSE06": {"clean_slab_over_the_whole_zone": {"highest_filled": -8.99, "lowest_empty": -6.78}, "free_adsorbate": {"highest_filled": -8.71, "lowest_empty": -2.19}, "clean_slab_on_the_mesh": {"highest_filled": -9.12, "lowest_empty": -6.17}, "with_the_adsorbate_on_the_mesh": {"highest_filled": -8.73, "lowest_empty": -6.99, "shares_of_those_on_the_adsorbate": [0.96, 0.0]}}}, "runs_below": "They are those on the slab with its adsorbate, and any that ran out of memory. The references' had like inputs, and are left out with their warnings. The first steps were stopped after six on purpose, which the DFT code can call a failure.", "run_times": ["relaxations with a learned potential, and not DFT (132 atoms): 14 s on one shared H100.", "search for poses with the learned potential PET-MAD-S 1.6.0 and D3 (132 atoms): 1,056 s on 16 vCPUs (AMD EPYC).", "r²SCAN+rVV10 first steps from several poses in the DFT code, 3 runs (132 atoms): 631 to 839 s each on 8 vCPUs (AMD EPYC).", "r²SCAN+rVV10 relaxation, 5 runs (132 atoms): 179 to 585 s each on 8 vCPUs (AMD EPYC, Intel Xeon).", "r²SCAN+rVV10 forces at displaced structures, for vibrations, in the DFT code (132 atoms): 3,926 s on 8 vCPUs (AMD EPYC).", "r²SCAN+rVV10 single point, 3 runs (132 atoms): 287 to 962 s each on 16 vCPUs (AMD EPYC).", "rev-vdW-DF2 and RPBE single points (132 atoms): 368 s on 8 vCPUs (Intel Xeon).", "HSE06 single point (132 atoms): 2,099 s on 16 vCPUs (Intel Xeon).", "run in the DFT code that needed more memory: 1,804 s on 16 vCPUs (AMD EPYC).", "ωB97M-V single point (132 atoms): 2,475 s on 32 vCPUs (Intel Xeon)."]}